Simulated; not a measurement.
{"formula": "CaCoTeO6", "space_group": "Cc", "property": "refractive index and optical absorption", "method": {"name": "r²SCAN+U by independent particles, moved to HSE06's gap, without excitons, local fields, phonons or spin–orbit coupling", "program": "dft", "known_error": "We have no test on magnets, and in our tests on 54 other crystals with direct gaps over 1.2 eV, it missed the refractive index measured below the gap by 3% on average."}, "notes": ["In a magnet one shift for all transitions is crude, and those within an ion's own shell, which colour many such crystals, are missing. If p, d or f levels of Te form a band edge, spin–orbit coupling mixes them, which can brighten a weak or forbidden transition, though not one that parity forbids, and can shrink the spread between polarisations.", "The onsets share the error of HSE06's gap. In our tests on 44 magnetic insulators of 3d metals, HSE06 missed the measured gap, mostly an edge of absorption, by 0.7 eV on average, and was usually too wide.", "Coordinates of k are in the reciprocal axes of the conventional cell.", "The remaining notes are on the crystal's structure and ground state.", "The crystal's structure is within 0.1 Å of space group P-31c.", "In our tests on oxides, the gap in r²SCAN with a U missed measured ones by 0.5 eV on average, and was about as often too wide as too narrow.", "r²SCAN+U can choose the wrong magnetic order, or give one to a crystal that really has none.", "With a U, an order of the d orbitals can distort a crystal far more than it really does."], "caution": "The crystal's structure or ground state is in some doubt; see the notes after the results.", "values": {"refractive_index_at_long_wavelengths": 2.13, "electronic_permittivity": 4.53, "refractive_index_at_589_nm": 2.25, "refractive_index_at_589_nm_by_polarisation": {"at 7° from c": 2.08, "along b": 2.3, "nearly perpendicular to the bc plane": 2.35}, "birefringence_at_long_wavelengths": 0.213, "birefringence_at_589_nm": 0.272, "abbe_number": 11, "onset_of_direct_absorption_at_1_per_μm_eV": 2.98, "onset_above_band_gap_eV": 0.05, "onset_of_direct_absorption_at_10_per_μm_eV": 3.43, "direct_absorption_at_589_nm_per_μm": 0, "efficiency_of_an_ideal_solar_cell_0.5_μm_thick_by_direct_absorption_percent": 4.7}, "structure": {"cell": {"a": 4.982, "b": 8.687, "c": 10.159, "beta": 90.33}, "sites": [["Ca", "4a", 0, 0.0019, 0], ["Co", "4a", 0.0031, 0.3351, 0.75], ["Te", "4a", 0.4964, 0.1656, 0.75], ["O", "4a", 0.1223, 0.4924, 0.6456], ["O", "4a", 0.1791, 0.1863, 0.6444], ["O", "4a", 0.187, 0.1859, 0.1463], ["O", "4a", 0.3012, 0.3158, 0.8546], ["O", "4a", 0.3172, 0.3121, 0.3536], ["O", "4a", 0.3703, 0.0018, 0.3558]], "relaxed_in": "r²SCAN+U (U = 2.3 eV on Co)", "starting_structure": "a calculated one from the Alexandria database"}, "ground_state": {"method": "r²SCAN+U", "program": "dft", "energy_above_hull_meV_per_atom": 7, "magnetic_order": "ferromagnetic", "kind_of_order_is_decided_in_this_method": false}, "notes_on_the_results": {"notes": ["Every transition is moved up by 1.20 eV, which makes the least direct gap 2.93 eV, as in HSE06. That is also its band gap.", "The transition across r²SCAN+U's least direct gap, at the zone-boundary point k = (0.5, 0.5, −0.5), is weak: its Kane energy 2|p|²/m is 0.03 eV, as a mean over polarisations. The first transition at that point whose mean Kane energy is 1 eV or more lies 2.34 eV higher.", "Some polarisation reaches 1 per μm at 2.95 eV, and at 3.06 eV all of them do, a spread of 0.11 eV. The first polarisation lies along b and the last at 43° from c, 90° apart.", "Up to 10 eV, the mean ε₂, smoothed by 0.1 eV, has peaks of 4.6 at 4.3 eV, 3.9 at 5.5 eV and 4.8 at 6.5 eV.", "Sunlight (AM1.5G) offers 2.2 mA/cm² above the band gap of 2.93 eV, of which a film 500 nm thick on a mirror, with no reflection at its front, absorbs 1.9. With only the radiative loss of a perfect absorber with that gap, a film's efficiency would be 4.7%.", "The remaining notes are on the crystal's structure and ground state.", "The crystal's relaxation began in space group P-31c with 18 atoms in the primitive cell, and didn't keep that symmetry.", "The magnetic order is undecided, since the lowest states are too close to rank with confidence.", "The gap depends on the order: in r²SCAN+U and on the same k-points, another state, with opposed spins and no net moment, has a gap that is 0.07 eV wider."]}, "run_times": {"this_property": ["HSE06 single point with band energies (18 atoms, 30 k-points, bands at 4 k-points, spin-polarised): 66 s on 16 vCPUs (AMD EPYC).", "r²SCAN+U single point with independent-particle optics (18 atoms, 180 k-points, 90-point k-mesh for the optics, 150 bands, k·p interpolation between the k-points, spin-polarised): 79 s on 16 vCPUs (AMD EPYC).", "r²SCAN+U single point with independent-particle optics (18 atoms, 180 k-points, 1 k-point for the optics, 46 empty bands, spin-polarised): 72 s on 16 vCPUs (AMD EPYC).", "Together these used 58 vCPU-minutes."]}}